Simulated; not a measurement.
{"property": "cleavage", "host": "Co", "host_structure": "fcc", "plane": "(1 1 1)", "series": ["The cleavage of fcc Co", "The cleavage of fcc crystals on (1 1 1)"], "definition": "The work of separation is the energy to part the crystal at a cut, per unit area, and so is the sum of the two new faces' energies. The rigid one moves the two sides apart with no atom relaxed, and the traction is its slope with the opening. The cut is the one with the lowest relaxed work that was found in the plane's own cell, and the lowest work also counts any wider cell that was searched. Griffith's toughness is the stress intensity at which a sharp mode-I crack on this plane releases the lowest work, by anisotropic elasticity in plane strain. It is given as a range over the directions of the crack's front. It leaves out lattice trapping and plastic flow, so a ductile metal's real toughness is far higher. The z axis is the plane's normal, so a slab's upper face is (1 1 1).", "method": "PBEsol in VASP 6.6.1 (a patched build), on 8 atoms that are 16.0 Å thick, in a cell of 2.45 × 2.45 Å at 60°, with about 12.5 Å of vacuum once they're apart. The learned potential PET-OMat ranked 1 cut of the plane's own cell, and searched the lowest for other forms, in 32 relaxations from shakes and bursts of heat. It searched 1 doubled cell and the 2×2 one likewise, for reconstructions and stepped cuts, in 185 more. PBEsol then relaxed the starts that are listed, and every value and structure here is DFT's. No atom was added or removed, and a reconstruction of a longer period would be missed. Proposed forms in which a layer peels off, or a whole dense plane of a clean face slides onto other sites, were left out, since in a metastable crystal they begin another phase. The slab's middle, with 2 of its atoms, was held as in the crystal. The rest was relaxed on 196 k-points, and the energy is on 529 k-points, with Methfessel–Paxton smearing of 0.16 eV and, where its faces differ, a dipole correction. A relaxation had that only if the slab has a gap and its two vacuum levels differ by over 1 eV. The closed cell has the same points in the plane, and its cut was opened by lengthening its third vector, with fewer points along that as it opens, which can move the curve's tail by up to 3% of the work. All values are from plane waves to 600 eV and the PAW dataset Co_sv_GW. Stresses were corrected for the basis's Pulay stress. The runs had collinear spin, from a ferromagnetic start. r²SCAN, RPBE and r²SCAN+rVV10 repeated the key energies, and the traction at PBEsol's peak, as single points on its structures, strained to their own lattices, but for r²SCAN+rVV10, which is on r²SCAN's. The other functionals had the starting moments of PBEsol's magnetic states, and tried no others. Bader's charges are from critic2. Neighbours are listed out to 2.99 Å, or to 1.22 times the nearest one's distance if that is more, and gaps are those on the k-mesh. There is no spin–orbit coupling, zero-point motion or temperature.", "known_errors": "The main method missed its check against published measurements, most of them taken from abstracts or at second hand: Griffith's toughness was off by 64% (1.3 MPa√m) at the median of 12 measured planes of metallic crystals, and too low in 9, as plastic flow adds to the real one, and the order was right in 60% of the pairs whose measurements differ by over 30%. The plane of lowest toughness was one that is seen to cleave most readily in 36 of 47 crystals. In a sample of planes, a finer k-mesh or a thicker slab moved the work by under 1%, but by 3% where a face reconstructs deeply. Single points in a second code, our DFT code, on the same structures gave most works within 2%, and all within about 4%. With dispersion a slab still attracts its images: twice the vacuum raised such functionals' works by up to 0.013 J/m², which is 3% of a layered crystal's. A harder search of the wider cells was then added wherever a wider form competes, except in metallic elements, but such a plane may have a still lower one. The traction is that of the cut of the lowest rigid work, and on the learned potential another cut's peak is over 10% lower in 4% of planes. r²SCAN overstates ferromagnetic metals' moments, so PBEsol is the main method here.", "rigid_work_of_separation_J_per_m2": {"PBEsol": 5.02, "r2SCAN": 4.96, "RPBE": 3.8, "r2SCAN+rVV10": 5.64}, "relaxed_work_of_separation_J_per_m2": {"PBEsol": 4.92, "r2SCAN": 4.85, "RPBE": 3.7, "r2SCAN+rVV10": 5.52}, "agreement_on_the_lowest_work": "The methods span 1.82 J/m², or 38% of their mean size.", "peak_traction_GPa": {"PBEsol": 35.9, "r2SCAN": 38.5, "RPBE": 28.6, "r2SCAN+rVV10": 40.4}, "agreement_on_the_traction": "The methods span 11.8 GPa, or 33% of their mean size.", "opening_at_the_peak_PBEsol_ang": 0.55, "Griffith_toughness_PBEsol_MPa_sqrt_m": [1.31, 1.33], "stiffness_along_the_normal_PBEsol_GPa": 473, "cut": {"bonds_broken_in_the_cell": "3 Co–Co of 2.45 Å", "outermost_atoms": "1 Co on both faces", "gap_between_its_atomic_planes_ang": 2.0, "bonds_broken_per_nm2": 57.6, "rigid_work_per_broken_bond_PBEsol_eV": 0.54}, "perfect_crystal_PBEsol": {"space_group": "Fm-3m (225)", "conventional_cell_to_which_the_indices_refer": {"a_ang": 3.468}, "atoms": [{"element": "Co", "neighbours_ang": "12 Co at 2.452", "bader_charge_e": 0.0, "moment_muB": 1.66}]}, "rigid_opening_PBEsol": {"columns": ["opening_ang", "energy_J_per_m2", "traction_GPa", "largest_moment_muB"], "rows": ["0 | 0.0 | 0.04 | 1.66", "0.15 | 0.166 | 20.1 | 1.7", "0.3 | 0.555 | 30.6 | 1.72", "0.45 | 1.053 | 35.2 | 1.75", "0.55 | 1.411 | 35.9 | 1.76", "0.6 | 1.589 | 35.7 | 1.76", "0.8 | 2.279 | 32.7 | 1.77", "1.05 | 3.026 | 26.6 | 1.78", "1.4 | 3.802 | 17.7 | 1.78", "1.9 | 4.46 | 8.98 | 1.77", "2.6 | 4.855 | 2.88 | 1.77", "3.6 | 4.997 | 0.35 | 1.76", "apart | 5.02 | – | 1.76"]}, "starts_on_the_coarser_mesh_PBEsol": [{"start": "the rigid cut", "work_J_per_m2": 4.92, "ended": "as the one given"}, {"start": "a shake of the best", "work_J_per_m2": 4.92}], "relaxed_slab_PBEsol": {"work_function_eV": 5.19, "moment_muB_per_cell": 13.06, "outermost_atoms_of_either_face": [{"element": "Co", "depth_ang": 0.0, "moved_outwards_ang": -0.05, "moved_sideways_ang": 0.0, "neighbours_ang": "3 Co at 2.401, 6 Co at 2.452", "bader_charge_e": -0.02, "moment_muB": 1.75}, {"element": "Co", "depth_ang": 1.94, "moved_outwards_ang": 0.01, "moved_sideways_ang": 0.0, "neighbours_ang": "3 Co at 2.401, 6 Co at 2.452, 3 Co at 2.482", "bader_charge_e": 0.02, "moment_muB": 1.69}], "structure": {"cell_ang": [[2.452, 0.0, 0.0], [1.226, 2.124, 0.0], [0.0, 0.0, 26.5]], "atoms_ang": ["Co 1.226 0.708 6.299", "Co 2.452 1.416 8.237", "Co 3.678 2.124 10.276", "Co 4.905 2.832 12.257", "Co 6.131 3.540 14.259", "Co 7.357 4.248 16.241", "Co 8.583 4.955 18.279", "Co 9.809 5.663 20.218"]}}, "run_times": ["PBEsol relaxation of the crystal, in VASP (1 atoms): 132 s on 16 vCPUs (AMD EPYC).", "a search of cuts and their faces on the learned potential PET-OMat (8 atoms): 46 s on 16 vCPUs (Intel Xeon).", "PBEsol relaxation of a slab, in VASP (8 atoms): 524 s on 16 vCPUs (Intel Xeon).", "PBEsol relaxation of a slab, from a shake, in VASP (8 atoms): 1,512 s on 16 vCPUs (AMD EPYC).", "PBEsol single point of the closed cell, in VASP (8 atoms): 388 s on 16 vCPUs (AMD EPYC).", "PBEsol single point of a slab, in VASP, 2 runs (8 atoms): 287 to 413 s each on 16 vCPUs (AMD EPYC, Intel Xeon).", "PBEsol single point of a partly opened cut, in VASP, 11 runs (8 atoms): 261 to 484 s each on 16 vCPUs (AMD EPYC, Intel Xeon).", "r²SCAN relaxation of the crystal, in VASP (1 atoms): 196 s on 16 vCPUs (AMD EPYC).", "r²SCAN single point of the closed cell, in VASP (8 atoms): 728 s on 16 vCPUs (AMD EPYC).", "r²SCAN single point of a slab, in VASP, 2 runs (8 atoms): 603 to 721 s each on 16 vCPUs (AMD EPYC, Intel Xeon).", "r²SCAN single point of a partly opened cut, in VASP (8 atoms): 854 s on 16 vCPUs (AMD EPYC).", "RPBE relaxation of the crystal, in VASP (1 atoms): 104 s on 16 vCPUs (AMD EPYC).", "RPBE single point of the closed cell, in VASP (8 atoms): 295 s on 16 vCPUs (AMD EPYC).", "RPBE single point of a slab, in VASP, 2 runs (8 atoms): 288 to 420 s each on 16 vCPUs (AMD EPYC).", "RPBE single point of a partly opened cut, in VASP (8 atoms): 428 s on 16 vCPUs (AMD EPYC).", "r²SCAN+rVV10 single point of the closed cell, in VASP (8 atoms): 607 s on 16 vCPUs (AMD EPYC).", "r²SCAN+rVV10 single point of a slab, in VASP, 2 runs (8 atoms): 678 to 907 s each on 16 vCPUs (AMD EPYC).", "r²SCAN+rVV10 single point of a partly opened cut, in VASP (8 atoms): 1,244 s on 16 vCPUs (AMD EPYC).", "a search of faces in a wider cell on the learned potential PET-OMat, 2 runs (16 to 32 atoms): 124 to 310 s each on 16 vCPUs (AMD EPYC).", "PBEsol phonons and stiffness of the unstrained crystal, in VASP (32 atoms): 4,375 s on 32 vCPUs (AMD EPYC)."]}